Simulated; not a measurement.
{"formula": "Ag5In2Cl12", "space_group": "C2/m", "property": "relaxed structure and formation energy", "method": {"name": "r²SCAN+rVV10", "program": "dft"}, "notes": ["A learned potential took the relaxation's first steps, and DFT finished it. No distortion of lower symmetry was looked for, except any that an order of spins or orbitals brings, so the crystal may be unstable against one.", "The hull is built from a list of measured and predicted phases of these elements, in the same method. Most of those were relaxed by a learned potential and then loosely by DFT, which in a few left the potential's cell as it was.", "In our tests the cohesive energies of 22 transition metals missed by 0.4 eV per atom on average, and a compound carries its elements' errors in proportion.", "The states at the Fermi level are averaged over about 0.1 eV.", "A label such as Ag1 counts that element's sites, in the structure's order.", "The formation energy is relative to fcc Ag, fcc In and Cl₂ molecules.", "Our list of phases has no other structure of this formula, so none was compared."], "caution": "Some of these results are doubtful; see the notes after them.", "structure": {"cell": {"a": 13.661, "b": 7.36, "c": 9.22, "beta": 104.07}, "sites": [["Ag", "2a", 0, 0, 0], ["Ag", "4i", 0.2767, 0, 0.7997], ["Ag", "4i", 0.2923, 0, 0.1254], ["In", "4h", 0, 0.2506, 0.5], ["Cl", "4i", 0.0419, 0, 0.3331], ["Cl", "4i", 0.4623, 0, 0.6745], ["Cl", "8j", 0.13, 0.2437, 0.0262], ["Cl", "8j", 0.1795, 0.2612, 0.6388]], "relaxed_in": "r²SCAN+rVV10", "before_relaxation": {"source": "a calculated one from the Alexandria database", "space_group": "C2/m", "cell": {"a": 14.044, "b": 7.441, "c": 9.797, "beta": 105.85}, "sites": [["Ag", "2a", 0, 0, 0], ["Ag", "4i", 0.2782, 0, 0.8004], ["Ag", "4i", 0.2971, 0, 0.1209], ["In", "4h", 0, 0.2492, 0.5], ["Cl", "4i", 0.0443, 0, 0.3454], ["Cl", "4i", 0.4574, 0, 0.6582], ["Cl", "8j", 0.1314, 0.2426, 0.0297], ["Cl", "8j", 0.1765, 0.2612, 0.6501]]}}, "values": {"formation_energy_eV_per_atom": -0.972, "energy_above_hull_meV_per_atom": 29, "cohesive_energy_eV_per_atom": 2.91, "band_gap_eV": 0.0, "states_at_fermi_level_per_eV_per_atom": 0.09, "unenhanced_sommerfeld_coefficient_mJ_per_K2_per_mol_of_atoms": 0.2, "density_g_per_cm3": 4.41, "volume_Å3_per_atom": 23.66, "magnetic_order": "none", "dimensions_of_bonding": 3, "is_polar": false, "nearest_neighbours_Å": {"In–Cl": 2.48, "Ag–Cl": 2.49}, "neighbours": {"Ag1": "6 Cl (4 at 2.49 and 2 at 2.98 Å) [AgCl₆ octahedron, uneven bonds, angles 87 to 93°]", "Ag2": "5 Cl (2 at 2.59, 2 at 2.60 and 1 at 3.03 Å) and 1 Ag at 2.96 Å", "Ag3": "6 Cl (2 at 2.71, 2 at 2.75 and 2 at 2.83 Å) and 1 Ag at 2.96 Å [AgCl₆ trigonal prism]", "In": "6 Cl (2 at 2.48, 2 at 2.55 and 2 at 2.57 Å) [InCl₆ octahedron]", "Cl1 and Cl2": "2 In at 2.55 to 2.57 Å (91 to 92° apart) and 1 Ag at 2.98 to 3.03 Å", "Cl3": "4 Ag at 2.49 to 2.83 Å", "Cl4": "1 In at 2.48 Å and 2 Ag at 2.59 and 2.75 Å"}, "shortest_distances_of_other_pairs_Å": {"In–In": 3.67}, "lowest_mixture_of_other_formulas": [{"formula": "Ag5Cl6", "space_group": "C2/m", "share_of_atoms": 0.579, "formation_energy_eV_per_atom": -0.666, "structure_is_from": "Alexandria"}, {"formula": "InCl3", "space_group": "C2/m", "share_of_atoms": 0.421, "formation_energy_eV_per_atom": -1.461, "structure_is_by_analogy": true}], "energy_above_that_mixture_meV_per_atom": 29}, "notes_on_the_results": {"notes": ["Through its 6 Cl, Ag1 shares edges with 2 Ag, and corners with 8 Ag (Ag–Cl–Ag 144°) and 4 In. Through its 5 Cl, Ag2 shares edges with 3 Ag, and corners with 2 Ag (Ag–Cl–Ag 144°) and 4 In. Through its 6 Cl, Ag3 shares edges with 6 Ag, and corners with 2 Ag (Ag–Cl–Ag 144°) and 2 In. Through its 6 Cl, In shares edges with 2 In, and corners with 8 Ag.", "No lower state came from starting with parallel or opposed spins. The first, coarse run had moments, which died in the relaxation.", "By the formula's charges, there are holes on its Ag or its anions, which r²SCAN+rVV10 may spread too far. So the real crystal may have moments or a gap, as most other salts with such holes do in our calculations."], "on_the_method": {"known_error": "On compounds with a large volume per atom in our tests, it missed measured formation enthalpies by 0.06 eV per atom and volumes by 1.7% on average. Its competing phases and elements may have used any of our builds. Put on one zero, their energies agreed within 0.13 meV per atom in nine of ten, but about one magnetic run in fifty ended in another state."}}, "run_times": {"relaxation_and_ground_state": ["The learned potential PET-MAD, first guess at the structure, which DFT may not use (19 atoms): 16 s on 4 vCPUs (Intel Xeon).", "r²SCAN+rVV10 single point, 10 runs (19 atoms): from 7 s (72 k-points, spin-polarised, light settings) to 46 s (245 k-points) on 16 vCPUs, summing to 3.1 min.", "r²SCAN+rVV10 relaxation, 2 runs (19 atoms, 96 k-points, spin-polarised, 7 steps): 58 to 74 s each on 16 vCPUs (Intel Xeon).", "r²SCAN+rVV10 single point with band energies (19 atoms, 120 k-points, bands at 154 k-points): 39 s on 16 vCPUs (Intel Xeon).", "Together these used 97 vCPU-minutes."]}}